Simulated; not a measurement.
{"formula": "EuDyAgS3", "space_group": "C2/m", "property": "band gap", "method": {"name": "HSE06, without phonons or spin–orbit coupling", "program": "our DFT code", "known_error": "In our tests on three rock-salt chalcogenides of divalent europium, HSE06's gap was 1 to 1.5 eV narrower than the measured one, and we have no test on its other compounds."}, "notes": ["Whether the gap is direct is judged in the zone of the magnetic cell, which is twice as large as the crystal's primitive cell and folds its bands.", "With divalent europium this gap depends on the code: VASP's is usually about 0.3 eV narrower than our DFT code's.", "Real 4f levels can lie within the gap, and absorb light below it.", "HSE06 with spin–orbit coupling isn't set up here for magnets.", "The remaining notes are on the crystal's structure and ground state.", "Dy is calculated as trivalent, with its 4f electrons held in the core, so their moment and levels are left out. Its PAW file is pslibrary's, regenerated with an added f projector that was set by agreement with VASP.", "r²SCAN can make the volume of a compound of divalent Eu 5% too small.", "r²SCAN can choose the wrong magnetic order in a metal."], "caution": "The crystal's structure or ground state is in some doubt; see the notes after the results.", "structure": {"cell": {"a": 17.222, "b": 3.922, "c": 8.264, "beta": 103.66}, "sites": [["Ag", "4i", 0.0233, 0, 0.7127], ["Eu", "4i", 0.3668, 0, 0.9283], ["Dy", "4i", 0.3348, 0, 0.4108], ["S", "2a", 0, 0, 0], ["S", "2d", 0, 0.5, 0.5], ["S", "4i", 0.1716, 0, 0.3581], ["S", "4i", 0.1816, 0, 0.827]], "relaxed_in": "r²SCAN", "starting_structure": "a calculated one from the Open Quantum Materials Database"}, "values": {"band_gap_eV": 1.03, "gap_type": "direct", "least_direct_gap_eV": 1.03, "band_gap_with_spin_orbit_eV": null}, "ground_state": {"method": "r²SCAN", "program": "our DFT code", "energy_above_hull_meV_per_atom": 18, "band_gap_eV": 0.0, "magnetic_order_without_the_4f_moments_of_Dy": "antiferromagnetic", "kind_of_order_is_decided_in_this_method": false}, "notes_on_the_results": {"notes": ["The structure was relaxed as a metal's, since r²SCAN leaves it no gap.", "The remaining notes are on the crystal's structure and ground state.", "The magnetic order is undecided, since the lowest states are too close to rank with confidence.", "r²SCAN puts europium's filled 4f states too high, which often closes a gap. In that functional the crystal's electrons nearly fill whole bands, so the real one may well be a semiconductor."]}, "run_times": {"this_property": ["Our DFT code, HSE06 single point with band energies (24 atoms, 24 k-points, bands at 4 k-points, spin-polarised): 11 min on 32 vCPUs (Intel Xeon)."]}}